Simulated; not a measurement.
{"material": "amorphous Si₈₃B₁₇ oxynitride with 60% N", "nominal_atomic_percent": {"B": 6.87, "N": 35.74, "O": 23.83, "Si": 33.56}, "how_its_cells_were_made": "The learned potential PET-MAD-S 1.6 cooled 6 melts of about 102 atoms (starting temperature 3900 to 4300 K) at 110 to 120 K/ps, with its pressure corrected to DFT's, to 45% of their starting temperature, and then to 300 K in a few ps. VASP, in r²SCAN+rVV10 without spin, then relaxed each glass's atoms and volume at 0 K. Springs kept the hot anions from pairing. So fast a quench leaves more disorder than a real glass has, and the composition may really crystallise or unmix.", "caution": "Some of these results are doubtful; see the notes after them.", "cell": "Number 4 of 6. One cell's values scatter about the glass's.", "atoms_in_the_cell": {"B": 7, "N": 35, "O": 24, "Si": 33}, "structure": {"method": "A learned potential's quench, last relaxed in r²SCAN+rVV10 by our DFT code.", "cubic_cell_side_angstrom": 10.335, "positions_angstrom": {"B": [[3.97, 4.42, 3.42], [5.67, 0.78, 2.01], [5.06, 6.65, 2.12], [0.08, 4.05, 1.88], [3.54, 5.92, 8.87], [3.03, 0.85, 10.0], [3.99, 0.84, 7.73]], "N": [[3.02, 8.77, 5.6], [6.69, 5.77, 8.41], [2.07, 8.43, 8.16], [3.16, 1.56, 8.69], [9.75, 4.61, 5.52], [9.43, 9.91, 6.14], [4.19, 4.53, 4.91], [8.36, 1.19, 3.96], [7.02, 5.85, 4.98], [0.76, 9.34, 0.39], [3.55, 9.76, 10.23], [6.62, 1.91, 1.9], [4.34, 7.18, 8.85], [9.45, 6.03, 3.5], [4.86, 5.39, 2.79], [6.36, 3.29, 7.1], [5.71, 2.19, 4.48], [6.59, 3.87, 9.88], [6.34, 7.33, 2.35], [8.01, 5.93, 0.75], [3.97, 4.53, 8.47], [0.29, 5.25, 1.16], [2.8, 9.41, 2.53], [0.55, 7.4, 5.87], [5.78, 9.71, 1.78], [8.93, 8.02, 1.55], [10.15, 2.93, 2.41], [1.97, 3.65, 6.6], [3.35, 3.22, 3.01], [0.2, 0.17, 2.55], [7.48, 8.77, 4.48], [5.0, 9.46, 4.31], [9.88, 2.4, 7.29], [2.31, 1.38, 0.82], [5.98, 7.99, 6.81]], "O": [[2.86, 6.28, 6.66], [4.13, 7.4, 1.4], [1.16, 3.64, 9.18], [9.14, 2.25, 9.88], [6.97, 0.69, 6.18], [4.43, 1.12, 2.45], [4.44, 1.51, 6.65], [4.52, 2.65, 0.44], [9.87, 8.29, 8.36], [9.16, 4.66, 8.95], [4.35, 9.84, 7.83], [4.8, 7.07, 4.8], [8.46, 7.26, 6.57], [3.02, 0.98, 4.51], [6.73, 8.04, 9.8], [2.62, 4.18, 0.83], [1.74, 5.42, 4.51], [8.41, 0.31, 8.38], [6.52, 1.27, 9.77], [8.46, 0.04, 0.7], [0.44, 2.05, 4.8], [2.24, 6.04, 9.44], [0.64, 0.29, 8.33], [7.74, 3.79, 3.56]], "Si": [[5.42, 5.64, 4.45], [9.67, 8.27, 6.73], [8.1, 0.97, 9.79], [6.21, 8.83, 3.26], [2.76, 4.94, 5.72], [4.73, 8.43, 5.69], [2.73, 3.25, 8.16], [7.34, 7.53, 0.92], [9.67, 9.53, 1.36], [3.6, 8.75, 8.82], [5.8, 4.24, 8.3], [0.77, 9.13, 9.01], [6.02, 7.3, 8.44], [9.83, 3.21, 8.79], [4.14, 1.95, 3.85], [0.26, 6.0, 4.84], [9.34, 6.35, 1.78], [6.12, 2.55, 0.39], [3.2, 2.76, 1.36], [0.33, 3.19, 5.97], [1.64, 10.31, 1.6], [8.03, 10.3, 5.17], [7.11, 2.3, 3.48], [9.98, 1.57, 3.42], [3.29, 9.73, 4.17], [1.52, 4.92, 10.33], [5.95, 1.99, 6.2], [8.4, 4.96, 4.44], [7.18, 7.45, 5.64], [4.1, 9.06, 1.41], [9.68, 0.69, 7.45], [7.71, 5.1, 9.64], [2.08, 7.73, 6.55]]}}, "density": {"method": "The volume that VASP's r²SCAN+rVV10 gave after the learned potential's quench.", "known_error": "It was 4% from the measured density (root mean square) in 45 oxide glasses and dense films.", "g_per_cm3": 2.82}, "thermal_conductivity": {"method": "Calculated by the harmonic theory of Allen and Feldman, in r²SCAN+rVV10 without spin, by our plane-wave PAW DFT code. That relaxed the cell's atoms again at its volume, to 0.003 eV/Å, and found its force constants by perturbation theory, at 500 eV and Γ. They were interpolated to 4×4×4 wavevectors, with the long-ranged forces of the Born charges. A mode's diffusivity sums its couplings to the others by the heat flux, and we gave that sum's delta function a Gaussian's standard deviation of 1.9 meV, which is four spacings of the lower half of the modes. The modes have Bose–Einstein statistics, and the structure is frozen at every temperature. Anharmonicity, the long free paths of sound waves, any electrons' heat and a film's interfaces are left out.", "known_error": "It usually reads low, and it failed its check on films. For about 55 bulk oxide glasses at room temperature, it gave a median 0.8 of the measured value, and 0.65 to 1.1 for eight in ten. About a quarter of those were measured as diffusivities, which we multiplied by our own heat capacities. For 19 oxide and nitride films the median was 0.8 too, but that range was 0.5 to 1.6, and it predicted the changes between one laboratory's films no better than assuming none. In–Zn and In–Ga–Zn oxides read 0.45 to 0.75, and no oxide of Hf or Zr could be checked. Other temperatures are nearly unchecked, and the cold values can be much lower still, as Si₃N₄'s was at 100 K.", "cautions": ["Some of these results are doubtful; see the notes after them."], "at_300_k_w_per_m_k": 1.16, "along_x_y_and_z_at_300_k_w_per_m_k": [1.16, 1.18, 1.13], "by_temperature_w_per_m_k": {"100 K": 0.441, "150 K": 0.693, "200 K": 0.89, "250 K": 1.04, "300 K": 1.16, "400 K": 1.32, "500 K": 1.42, "600 K": 1.48}, "notes_on_the_results": {"cautions": ["In this cell, halving or doubling the Gaussian changes the value at 100 K by 16%."]}}, "dielectric_response": {"method": "Perturbation theory in r²SCAN+rVV10 by our DFT code, on a shifted 2×2×2 mesh, with the ions' part from the harmonic modes at Γ. One soft mode can dominate that part in a cell.", "known_error": "These weren't themselves checked against measurements. In 356 oxide cells both constants were a median 2% above those of a method in VASP, whose static constant erred by about 25% against measured oxides. That one was 1.6 to 1.8 times too high for five of nine films with much La or Zr, and only 0.4 to 0.6 of the four highest measured constants, those of Nb₂O₅, SrTa₂O₆, LaLuO₃ and a bismuth borate.", "electronic_dielectric_constant": 3.37, "static_dielectric_constant": 6.71, "mean_born_charges_e": {"B": 2.04, "N": -2.22, "O": -1.88, "Si": 3.29}}, "notes_on_the_results": {"caution": ["In this cell, as last relaxed in r²SCAN+rVV10 by our DFT code, boron has only two neighbours within 2 Å at 1 of 7 sites. The learned potential's fast quench often leaves such atoms, which a real glass needn't have. In r²SCAN+rVV10, cells with them typically have a harmonic mode at 1,800 to 2,100 cm⁻¹, which cells without them lack."]}, "run_times": ["r²SCAN+rVV10 relaxation, perturbation theory with a field and Allen–Feldman sums in our DFT code (99 atoms): 341 s on 16 vCPUs (AMD EPYC)."]}